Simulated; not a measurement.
{"step": "AlH(Cp)* → Al(Cp)* + H*", "abbreviations": {"Cp": "cyclopentadienyl, C5H5"}, "face": "θ-CuAl₂(001)", "about": "Part of a network of reactions for the thermal atomic layer deposition of CuAl2 on itself. The slab was cut from the crystal at rev-vdW-DF2's lattice (a = 6.044, c = 4.870 Å), and is 7.1 Å thick, with its lowest 55% of atoms held and Al outermost. In rev-vdW-DF2 it had the lowest surface energy of 29 endings of 9 low-index faces that aren't polar, each in its smallest cell, at chemical potentials midway between those of the film's equilibria with its two neighbouring solids. In rev-vdW-DF2's tests of this slab with Cl, CO and an adatom, a finer k-mesh than the energies' moved an energy of adsorption by up to 0.07 eV (5.8%), a wider cell (where the site was the same) by 0.02 eV (1.8%), and more held layers by 0.10 eV (8.0%), where the percentages are of those energies' mean size. The film is taken to be this form of the crystal, though it may grow in another, or be amorphous.", "method": "Plane-wave PAW DFT in our DFT code. rev-vdW-DF2 made the structures and vibrations, from starts that learned potentials proposed, and r²SCAN+rVV10, optB88-vdW and RPBE are single points on those structures. optB88-vdW is close kin to rev-vdW-DF2, so their agreement shows little, and RPBE has no dispersion, so it binds large fragments too weakly. A star marks what is adsorbed. Each fragment is alone in its cell on a clean face, where a film that grows is crowded and rough. Energies are electronic, with no zero-point energy unless they say so. The slab is Al64Cu24, with its lowest 48 atoms held, in a cell of 1.46 nm² by 25 Å, with a dipole correction. Its k-mesh is 3×3 for structures and 3×3 for energies, which are extrapolated from a Gaussian smearing of 0.2 eV. Each energy had a search for lower electronic states. rev-vdW-DF2's also tested for a magnet, and the other methods have spin only where it found one. Wavenumbers are with the slab held still, so by the reduced mass the stretch of a bond to one of its atoms is too low, by up to about half where that atom is much the lighter. Reactants and products are each at their lowest found, and apart, from runs that aren't among those timed here. Atoms count as bonded within 1.22 times the sum of their covalent radii plus 0.1 Å, and hollows of different stacking aren't told apart.", "search": "The learned potential PET-MAD began 18 scans and 40 guesses with the bonds half made, and refined the lowest, which it also tried at 24 other places. Another learned potential climbed from 32 copies of the lowest tops. DFT tried 4 of the lowest paths, and a lower one may exist. Moves between sites and conformers are taken to be faster than the step. One calculator jumped between all these structures, which is the likely cause of any warning on its trajectory's energy.", "known_errors": ["Against 15 barriers of small molecules on Ru, Rh, Ir and NiAl, derived from measurements (three are those of functionals that match molecular beams, one of them RPBE), the mean absolute error was 0.41 eV (46% of the mean size) in rev-vdW-DF2, 0.50 (55%) in r²SCAN+rVV10, 0.35 (39%) in optB88-vdW and 0.16 (18%) in RPBE. On average rev-vdW-DF2 put the 7 from the gas 0.56 eV (77%) too low, the 5 splittings on the surface 0.29 eV (31%) too low and the 3 recombinations 0.28 eV (22%) too high. In rev-vdW-DF2, 29 differences between them of over 0.2 eV (0.87 on average) were 58% off, and 86% had the right sign. So rev-vdW-DF2 missed our pass mark (0.2 eV and 25%, with differences under 50% off and 85% right in sign). RPBE met it. Trends between faces are barely tested. No measured case had a halogen, a precursor or a large ligand, or was on Mo or a silicide.", "In all 26 whole reactions that were checked against tabulated enthalpies (of metal halides, carbonyls and RuO₄), all four methods put the way from the gaseous precursor to the film too far uphill, by a mean 1.6 to 1.9 eV a molecule (47% to 57% of the mean size). Their spread doesn't show this error, and how it's shared among the steps is unknown.", "A random 162 steps were searched again on PET-MAD alone, about three times as hard and from another seed. In rev-vdW-DF2 its top was over 0.1 eV lower (about 14% of a typical barrier) in 24, and that much higher in 11. Only 10 of the lower ones were converged saddles that lead to the products, and those were at most 0.5 eV lower.", "As a test of the program alone, VASP made r²SCAN+rVV10 single points on the same structures for 1099 steps of smaller fragments without spin. Its barriers differed from our DFT code's by a mean 0.004 eV (0.6% of their mean size), and by at most 0.03."], "outcome": "The top is a saddle that was converged on DFT's forces, with a negative curvature along its mode. DFT relaxations from its two sides gave the structures before and after it. Those could stop at 0.05 eV/Å, so either may be a shelf and no true minimum.", "top_above_the_reactants_eV": {"rev-vdW-DF2": 0.28, "r²SCAN+rVV10": 0.39, "optB88-vdW": 0.24, "RPBE": 0.28, "range": "0.15 eV, 50% of their mean size (0.15 eV without RPBE)"}, "reaction_energy_eV": {"rev-vdW-DF2": 0.24, "r²SCAN+rVV10": 0.31, "optB88-vdW": 0.23, "RPBE": 0.19, "range": "0.12 eV, 49% of their mean size (0.08 eV without RPBE)", "signs": "agree"}, "rates": {"about": "By transition-state theory, at kT/h over the highest in free energy of the top and the two sides, with no tunnelling, diffusion or count of equivalent paths. Where two fragments meet, a constant is per site, and is to be multiplied by both coverages. The adsorbate's atoms vibrate harmonically on a rigid slab, with imaginary modes and those under 50 cm⁻¹ raised to that, which understates the entropy of what is loosely bound.", "°C": [200, 300, 400], "forward": {"rev-vdW-DF2_zero_point_change_to_the_top_eV": -0.02, "rev-vdW-DF2_prefactor_over_the_top_at_300_°C_per_s": "4.4e+12", "log10_rate_constant_per_s": {"rev-vdW-DF2": [9.9, 10.4, 10.8], "r²SCAN+rVV10": [8.7, 9.4, 9.9], "optB88-vdW": [10.3, 10.7, 11.0], "RPBE": [9.9, 10.4, 10.8], "range": [1.6, 1.3, 1.1], "range_without_RPBE": [1.6, 1.3, 1.1]}}, "backward": {"rev-vdW-DF2_zero_point_change_to_the_top_eV": -0.01, "rev-vdW-DF2_prefactor_over_the_top_at_300_°C_per_s": "2.2e+12", "log10_rate_constant_per_s": {"rev-vdW-DF2": [12.0, 12.0, 12.1], "r²SCAN+rVV10": [11.6, 11.7, 11.8], "optB88-vdW": [12.3, 12.3, 12.3], "RPBE": [11.4, 11.6, 11.7], "range": [0.9, 0.7, 0.6], "range_without_RPBE": [0.7, 0.6, 0.5]}}}, "in_rev-vdW-DF2": {"apart": {"AlH(Cp)*": "Al to 3 Al; H to 1 Al", "Al(Cp)*": "Al to 3 Al", "H*": "H to 1 Al"}, "along_the_path": {"before": {"eV_against_the_top_on_the_structures_mesh": -0.25, "parting_Al1–H12_Å": 1.81, "bonded": "Al to 3 Al; H to 1 Al"}, "top": {"eV_against_the_top_on_the_structures_mesh": 0.0, "parting_Al1–H12_Å": 2.88, "bonded": "Al to 3 Al; H to 1 Al"}, "after": {"eV_against_the_top_on_the_structures_mesh": -0.11, "parting_Al1–H12_Å": 3.57, "bonded": "Al to 3 Al; H to 1 Al"}}, "at_the_top": {"bonds_to_the_slab_Å": {"Al1–Al(s)": [2.67, 2.67, 2.9], "H12–Al(s)": [1.62]}, "own_bonds_Å": {"Al1–C2": 2.3, "Al1–C4": 2.25, "C2–C4": 1.42, "Al1–C6": 2.25, "C4–C6": 1.43, "Al1–C8": 2.31, "C6–C8": 1.42, "Al1–C10": 2.33, "C2–C10": 1.42, "C8–C10": 1.42}, "bader_charge_e": -0.5, "bader_charges_e": {"Al1": 0.97, "C2": -0.2, "C4": -0.23, "C6": -0.22, "C8": -0.19, "C10": -0.2}, "work_function_eV": {"clean": 4.06, "with_it": 3.86}, "largest_move_of_a_slab_atom_Å": 0.55, "wavenumbers_cm-1": "31i 37 45 46 113 126 210 219 399 406 426 586 587 777 783 806 837 838 876 877 1003 1003 1051 1053 1116 1246 1337 1339 1416 1418 1675 3130 3134 3146 3148 3158", "structure_Å": "Al1 0.00 0.00 2.10; C2 -1.23 0.32 4.02; H3 -2.19 0.83 3.97; C4 0.04 0.94 4.14; H5 0.23 2.01 4.22; C6 1.04 -0.08 4.10; H7 2.11 0.08 4.14; C8 0.37 -1.33 3.96; H9 0.85 -2.30 3.85; C10 -1.03 -1.08 3.89; H11 -1.80 -1.83 3.74; H12 2.04 2.03 1.92; Al(s) 1.75 -0.73 0.22; Al(s) -1.51 -1.52 0.15; Al(s) -0.76 1.77 0.26; Al(s) 2.43 2.43 0.39"}}, "run_times": ["a search for a fragment's poses with the learned potential PET-MAD (100 atoms): 804 s on 16 vCPUs (AMD EPYC).", "a search for a step's saddles with the learned potential PET-MAD (100 atoms): 1,051 s on 16 vCPUs (AMD EPYC).", "rev-vdW-DF2 search for a saddle and its ends in our DFT code, with the learned potential PET-MAD choosing the steps, 2 runs (100 atoms): 486 to 1,047 s each on 16 vCPUs (AMD EPYC).", "rev-vdW-DF2 relaxation of a slab in our DFT code (88 atoms): 45 s on 16 vCPUs (AMD EPYC).", "rev-vdW-DF2 single point on a slab in our DFT code, with a search for lower electronic states, 3 runs (88 to 100 atoms): 29 to 281 s each on 16 vCPUs (AMD EPYC).", "r²SCAN+rVV10 single point on a slab in our DFT code, with a search for lower electronic states, 2 runs (88 to 100 atoms): 112 to 262 s each on 16 vCPUs (AMD EPYC).", "optB88-vdW single point on a slab in our DFT code, with a search for lower electronic states, 2 runs (88 to 100 atoms): 32 to 202 s each on 16 vCPUs (AMD EPYC, Intel Xeon).", "RPBE single point on a slab in our DFT code, with a search for lower electronic states, 2 runs (88 to 100 atoms): 32 to 34 s each on 16 vCPUs (AMD EPYC).", "searches for saddles and their ends with a learned potential, and not DFT (100 atoms): 20 s on one shared H100.", "rev-vdW-DF2 force constants of an adsorbate by finite differences in our DFT code, 2 runs (100 atoms): 1,174 to 1,234 s each on 16 vCPUs (AMD EPYC, Intel Xeon)."]}